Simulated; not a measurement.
{"series": "Si in place of Ni at the interfaces of NiSi (MnP type)", "what_changes": "the other material or the faces that meet", "about": "These values are gathered from the members' own records, and the series may have further members that aren't given here. A pair of members is compared in the methods that have both. The methods disagree on it if two put it in opposite orders, each by more than any stated margin, and it's otherwise too close to tell if one is within that margin. Signs are counted likewise. A percentage is null where the mean size is within the margin. Agreement between methods doesn't show that they're right.", "quantities": [{"quantity": "segregation energy, in eV: the guest's lowest form at the interface less its lowest in the bulk, so negative where it's bound", "methods_and_checks": [{"for": ["coincidence interface of Pnma NiSi(010) with two sheets of graphene"], "about": "r²SCAN+rVV10 relaxations, from a learned potential's search, with the other methods as single points on those structures, scaled to their own lattices. They're at 0 K, with one guest in a small periodic cell. A guest is kept to its named sort of site, in the bulk too, though it may prefer another. In our tests on 6 cases at interfaces, twice the area moved the lowest segregation energy by 0.04 eV on average (8% of the mean size, and at most 0.11 eV), and the change in the work of separation by 0.07 eV on average (8% of the mean size, and at most 0.18 eV). Harder searches on other potentials found a form over 0.05 eV lower, in the bulk or at the interface, in none of 20 random cases, and on the faces in 4 of 20. None of those tests had a compound wire or SiO2. Too few measurements could be compared to pass or fail our segregation energies at interfaces. Against the only one, a loosely measured enthalpy at Al's interface with Al₂O₃, r²SCAN bound the guest too weakly, by 57% of the measured size."}, {"for": ["coincidence interface of Pnma NiSi(010) with Ta-terminated WC-type TaN(0001)"], "about": "r²SCAN relaxations, from a learned potential's search, with the other methods as single points on those structures, scaled to their own lattices. They're at 0 K, with one guest in a small periodic cell. A guest is kept to its named sort of site, in the bulk too, though it may prefer another. In our tests on 6 cases at interfaces, twice the area moved the lowest segregation energy by 0.04 eV on average (8% of the mean size, and at most 0.11 eV), and the change in the work of separation by 0.07 eV on average (8% of the mean size, and at most 0.18 eV). Harder searches on other potentials found a form over 0.05 eV lower, in the bulk or at the interface, in none of 20 random cases, and on the faces in 4 of 20. None of those tests had a compound wire or SiO2. Too few measurements could be compared to pass or fail our segregation energies at interfaces. Against the only one, a loosely measured enthalpy at Al's interface with Al₂O₃, r²SCAN bound the guest too weakly, by 57% of the measured size."}], "members": [{"member": "coincidence interface of Pnma NiSi(010) with two sheets of graphene", "r²SCAN+rVV10": -2.47, "rev-vdW-DF2": -2.27, "RPBE+D4": -2.11}, {"member": "coincidence interface of Pnma NiSi(010) with Ta-terminated WC-type TaN(0001)", "note": "The clean interface already has Si near a site of the crystal's Ni (1.1 Å from the plane). Sites here are named by their atoms in the clean cell. So a guest or vacancy in such an atom's place is really on the other sublattice, and its binding includes that antisite's removal, while the other element in its place restores the crystal's order.", "r²SCAN": -2.39, "PBEsol": -2.36, "RPBE": -2.13}]}, {"quantity": "change in the ideal work of separation, in eV for each guest, when the interface is parted into two free faces, with the guest on the face of the wire", "methods_and_checks": [{"for": ["coincidence interface of Pnma NiSi(010) with two sheets of graphene"], "about": "r²SCAN+rVV10 relaxations, from a learned potential's search, with the other methods as single points on those structures, scaled to their own lattices. They're at 0 K, with one guest in a small periodic cell. A guest is kept to its named sort of site, in the bulk too, though it may prefer another. In our tests on 6 cases at interfaces, twice the area moved the lowest segregation energy by 0.04 eV on average (8% of the mean size, and at most 0.11 eV), and the change in the work of separation by 0.07 eV on average (8% of the mean size, and at most 0.18 eV). Harder searches on other potentials found a form over 0.05 eV lower, in the bulk or at the interface, in none of 20 random cases, and on the faces in 4 of 20. None of those tests had a compound wire or SiO2. This sort missed its lab check, of the sign of a guest's effect on adhesion. With the guest in the lowest form that counted on either face, r²SCAN (in some cases r²SCAN+rVV10) had the right sign in 12 of 13 cases where it lowers a measured adhesion, and in 6 of 11 where it raises one (3 of 11 before we found values on oxides' faces unsound, and stopped counting them). With the guest kept on the wire's face those were 9 of 13 and 9 of 11. Most of the measurements are loose, and a bare face can be far more reactive than a real one."}, {"for": ["coincidence interface of Pnma NiSi(010) with Ta-terminated WC-type TaN(0001)"], "about": "r²SCAN relaxations, from a learned potential's search, with the other methods as single points on those structures, scaled to their own lattices. They're at 0 K, with one guest in a small periodic cell. A guest is kept to its named sort of site, in the bulk too, though it may prefer another. In our tests on 6 cases at interfaces, twice the area moved the lowest segregation energy by 0.04 eV on average (8% of the mean size, and at most 0.11 eV), and the change in the work of separation by 0.07 eV on average (8% of the mean size, and at most 0.18 eV). Harder searches on other potentials found a form over 0.05 eV lower, in the bulk or at the interface, in none of 20 random cases, and on the faces in 4 of 20. None of those tests had a compound wire or SiO2. This sort missed its lab check, of the sign of a guest's effect on adhesion. With the guest in the lowest form that counted on either face, r²SCAN (in some cases r²SCAN+rVV10) had the right sign in 12 of 13 cases where it lowers a measured adhesion, and in 6 of 11 where it raises one (3 of 11 before we found values on oxides' faces unsound, and stopped counting them). With the guest kept on the wire's face those were 9 of 13 and 9 of 11. Most of the measurements are loose, and a bare face can be far more reactive than a real one."}], "members": [{"member": "coincidence interface of Pnma NiSi(010) with two sheets of graphene", "r²SCAN+rVV10": -0.16, "rev-vdW-DF2": -0.1, "RPBE+D4": -0.09}, {"member": "coincidence interface of Pnma NiSi(010) with Ta-terminated WC-type TaN(0001)", "note": "In r²SCAN, on the faces, the cell without the guest is magnetic, which may be an artefact. The clean NiSi parts more easily within itself, so this isn't where the joint would break, and its own atoms may also gain by staying on the other face. The clean interface already has Si near a site of the crystal's Ni (1.1 Å from the plane). Sites here are named by their atoms in the clean cell. So a guest or vacancy in such an atom's place is really on the other sublattice, and its binding includes that antisite's removal, while the other element in its place restores the crystal's order.", "r²SCAN": -0.59, "PBEsol": -0.46, "RPBE": -0.48}]}]}